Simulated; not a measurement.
{"formula": "Cu2HgSiTe4", "space_group": "I-42m", "property": "point defect", "of": {"defect": "Te vacancy"}, "method": {"name": "DD-RSH-CAM supercell at one k-point, with the atoms relaxed from where r²SCAN+rVV10 left them after a search in PBEsol, and corrected for its size, with r²SCAN+rVV10's changes of energy in a larger supercell of 128 atoms", "program": "VASP 6.6.1, with our DFT code for the band gap and the permittivities, and pydefect 0.10.1 for the correction", "known_error": "Seven anion vacancies' levels were 0.2 eV from measured ones on average; those tests had no larger supercell and no relaxation in the hybrid."}, "notes": ["Those differ slightly, which adds to the error of any difference between the runs, and can by itself fail a check.", "Charges from +2 to −2 were calculated, in a supercell of 48 atoms whose images lie 11.3 Å apart. There, at one mean-value k-point, away from Γ, VASP relaxed twelve defect structures with PBEsol, and then, with r²SCAN+rVV10, the best at each charge that the defect held. A relaxation stops, often at its first step in the second functional, once it is predicted to gain under 4 meV more in the first or 8 meV in the second, and that gain is counted. One that runs out of steps may have up to 50 meV left. The size correction (after Kumagai and Oba) uses a static permittivity of 13.5 to 16.0 by axis, from our DFT code's perturbation theory with r²SCAN. That functional gives this crystal a direct gap of only 0.36 eV, so the permittivity is a rough one, from a coarse k-mesh that avoids the points of high symmetry.", "The remaining notes are on the crystal's structure and ground state.", "The ground state's two gaps alone don't show whether spin–orbit coupling has inverted the bands.", "r²SCAN+rVV10 puts Cu's and Ag's filled d levels too high, so such a compound's gap is typically 0.6 to 1.1 eV too narrow, and can close.", "With spin–orbit coupling a gap in r²SCAN+rVV10 is usually too narrow, unless the bands are inverted, so it needn't be nearer the real one than the gap without."], "caution": "Some of these results are doubtful; see the notes after them.", "structure": {"cell": {"a": 6.116, "c": 11.78}, "sites": [["Cu", "4d", 0, 0.5, 0.25], ["Hg", "2a", 0, 0, 0], ["Si", "2b", 0, 0, 0.5], ["Te", "8i", 0.2295, 0.2295, 0.3646]], "relaxed_in": "r²SCAN+rVV10", "starting_structure": "a calculated one from the Materials Project"}, "values": {"stable_charges": null, "transition_levels": [{"charges": "0/-1", "above_valence_band_eV": null, "below_conduction_band_eV": null}]}, "ground_state": {"method": "r²SCAN+rVV10", "program": "our DFT code", "energy_above_hull_meV_per_atom": 0, "magnetic_order": "none"}, "notes_on_the_results": {"notes": ["VASP then relaxed the perfect cell and three of the defect's structures in DD-RSH-CAM, on the same lattice but without dispersion forces. The perfect cell's atoms moved by up to 0.05 Å, which gained 0.23 eV, and the defect's structures were given the same moves beforehand. The valence-band top is the perfect cell's highest level, moved by r²SCAN's step from its k-point to the true top. The gap of 0.97 eV is DD-RSH-CAM's by our DFT code on r²SCAN's structure, less the 0.03 eV by which relaxing narrowed it at the cell's k-point. These values leave out spin–orbit coupling, which narrows the ground state's gap by 0.16 eV. DD-RSH-CAM's share of exact exchange falls from 100% at short range to 7% at long range, which is the inverse of the crystal's electronic permittivity, and is half way between at 0.4 Å. In our tests DD-RSH-CAM gives Cu₂O its measured gap, but makes those of CuCl, CuBr and CuI 0.5 to 0.8 eV too wide.", "The study in r²SCAN has these doubts. At a charge of 0 the search missed a lower structure, that of the next charge, so its energy and levels aren't settled. That charge may be the lowest in mid-gap, so the energy there isn't settled. The hybrid started only from its structures, so a level beside a charge of 0 isn't settled here either.", "At a charge of 0 the relaxation missed a lower structure, that of the next charge, so its levels aren't settled.", "With r²SCAN+rVV10, VASP also relaxed the states that are stable or nearly so in a larger supercell, of 128 atoms whose images lie 17.0 Å apart, and corrected them likewise. That changed their energies by −0.01 eV at 0, +0.22 eV at −1 and +0.30 eV at −2. DD-RSH-CAM wasn't run in that cell, and its energies at those charges are given the same changes. A still larger cell might move a level by up to as much again, either way.", "As the Fermi level rises through the gap, the defect's charge seems to go from 0 to −1. (0/−1) isn't settled, and came out 0.51 eV above the valence-band top and 0.47 eV below the conduction-band bottom. No positive state was found to be stable in the gap.", "Counting from the valence-band top, the study from r²SCAN+rVV10's energies, in HSE06's gap of 0.8 eV, has (0/−1) at 0.47 eV; (−1/−2) at 0.54 eV. That puts (0/−1) 0.38 eV and (−1/−2) 0.30 eV below HSE06's conduction-band bottom. Not all of that study's levels are settled.", "At a charge of 0, its nearest Si (at first 2.51 Å away) moves about 0.55 Å inwards, its 2 nearest Cu (at first 2.57 Å away) move about 0.45 Å outwards, and its nearest Hg (at first 2.83 Å away) moves about 0.4 Å outwards. At a charge of −1, with one unpaired electron and 55% of the atoms' spin on one Si, one Hg and two Te, one Hg atom nearby moves 2.6 Å, into the empty site, and then has 1 Si at 2.77 Å and 2 Cu at 2.82 Å.", "The defect's own relaxation in DD-RSH-CAM gained 0.06 eV at 0, 0.12 eV at −1 and 0.11 eV at −2.", "The following capture's numbers are only for information, and aren't settled, since its level isn't. At a charge of −1 the defect can capture a hole from the valence-band top, which frees 0.51 eV. Its luminescence isn't settled, since with the atoms held the charge of 0 came out below its relaxed state, so these numbers are only for information. The relaxation is −0.22 eV within the cell, and −0.19 eV with the correction for its size, which would put the emission's peak at 0.70 eV.", "At a charge of −1 it has in effect become Hg on Te's site beside a vacancy of Hg. No barrier to that change was calculated, so a plain vacancy may persist, with other levels. Only the nearest neighbours are listed, so longer bonds may be left out."]}, "run_times": {"this_property": ["Our DFT code, r²SCAN DFPT permittivity and Born charges with their ground state (8 atoms, 200 k-points, further k-points of its own for the field's response): 53 s on 16 vCPUs (AMD EPYC).", "Our DFT code, RPA@r²SCAN dielectric matrix at one q-point with its ground state (8 atoms, 4 k-points, 919 empty bands, 150 eV screening cutoff): 28 s on 16 vCPUs (AMD EPYC).", "Our DFT code, DD-RSH-CAM single point (8 atoms, 75 k-points): 74 s on 16 vCPUs (AMD EPYC).", "Our DFT code, DD-RSH-CAM's screened stand-in single point with band energies (8 atoms, 75 k-points, bands at 1 k-point): 93 s on 16 vCPUs (AMD EPYC).", "Our DFT code, r²SCAN single point, 2 runs (8 atoms): 7 s (75 k-points) and 16 s (200 k-points) on 4 vCPUs (AMD EPYC).", "Our DFT code, r²SCAN single point with band energies, 4 runs (8 atoms, 5×5×5 k-mesh): from 11 s (bands at 3 k-points) to 19 s (bands at 70 k-points) on 4 vCPUs (AMD EPYC), summing to 55 s.", "Our DFT code, HSE06 single point with band energies (8 atoms, 75 k-points, bands at 2 k-points): 59 s on 16 vCPUs (AMD EPYC).", "Our DFT code, HSE06 single point (8 atoms, 75 k-points): 40 s on 16 vCPUs (AMD EPYC).", "Our DFT code, r²SCAN DFPT permittivity and Born charges with their ground state (8 atoms, 75 k-points): 3.9 min on 16 vCPUs (AMD EPYC).", "Our DFT code, r²SCAN DFPT Γ-point phonons with their ground state (8 atoms, 75 k-points): 12 min on 16 vCPUs (AMD EPYC).", "pydefect, finite-size charge corrections, 16 runs: 2 to 4 s each on 4 vCPUs, summing to 43 s.", "Its runs, timed or not, include those on the perfect crystal, and the semilocal search for the defect's structures."]}}